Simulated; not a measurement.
{"material": "monolayer MoS₂ on Td-WTe₂", "family": "contacts to monolayer semiconductors", "design": {"channel": "MoS2", "contact": "Td-WTe2", "face": null}, "system": "monolayer MoS₂ on Td-WTe₂", "channel": "MoS₂", "contact": "Td-WTe₂", "contact_structure": "Td, of 1T′ sheets", "contact_face": "(001)", "method": "One unstrained sheet on a slab of the contact, relaxed in r²SCAN+rVV10 by our DFT code, with 0.1 eV of Gaussian smearing, from a structure that the learned potential PET-MAD had chosen and relaxed. The free sheet's HSE06 band edges, with spin–orbit shifts from r²SCAN in VASP, are placed by the electrostatic potential at the sheet's innermost atoms. The values are the cells' weighted mean.", "check_against_measurements": {"summary": "Against published spectra of 18 monolayers on clean conductors (such as those of Bruix et al.), hole barriers were 0.20 eV off (root mean square, and 0.64 at worst), and the change from one channel to another 0.13 eV off, while three monolayer transistors' electron barriers (Xing et al. and Liu et al.) were 0.16 to 0.63 eV under the calculated ones. The change from one contact to another is much less sure: in those spectra it was 0.23 eV off, no better than predicting no change (0.20), and in devices, mostly of thicker flakes that were calculated as one sheet, it was 0.34 eV off against 0.42, a gain that rests on one laboratory's series, with only 5 of 14 large calculated changes measured at half their size or more. One more measured contact gave no result, as its relaxation didn't settle. A later comparison, with one spectrum each of MoSSe, WSSe, PtTe₂, phosphorene, arsenene and PbI₂ (such as that of Sakano et al.), was worse: their hole barriers were 0.38 eV off (0.73 for phosphorene), and a change of channel 0.41 eV, against 0.73 for predicting none. Beyond those, only the dichalcogenides of Mo and W, PtSe₂, InSe and GaSe were compared. The other properties, the metallic compounds and most of the other contacts weren't.", "properties": {"electron barrier": {"bar": "missed, with an error of 0.23 eV in a change of contact in spectra, against 0.20 for predicting no change, though it met the bar in devices and, over all the spectra, for a change of channel", "least_change_taken_as_resolved": "0.45 eV"}, "hole barrier": {"bar": "missed, with an error of 0.23 eV in a change of contact in spectra, against 0.20 for predicting no change, though it met the bar in devices and, over all the spectra, for a change of channel", "least_change_taken_as_resolved": "0.45 eV"}}, "failed": {"a barrier's change between two contacts, against spectra": "an error in a change of 0.23 eV, against a bar of 0.40 and 0.20 for predicting no change, though it beat that against devices"}}, "limits": "This is an ideal, clean and static contact to an undoped sheet, unlike a metal that is evaporated straight onto one. The free sheet's edges are moved rigidly, which leaves out the contact's screening of the gap and the mixing of their states. Barriers read from transistors can be far lower. Only Fe, Co and Ni have spin, and no charge density wave is looked for. The sheet can shift one thin slab's work function by up to about 0.3 eV.", "definitions": "The electron barrier is the sheet's conduction edge less the Fermi level, and the hole barrier the Fermi level less its valence edge. The spacing is between the two facing planes of atoms. The work of separation parts the two without letting either relax.", "free_sheet": {"lattice_A": [3.172, 3.172], "ionisation_energy_eV": 6.305, "electron_affinity_eV": 4.228}, "values": {"electron_barrier_eV": 0.464, "hole_barrier_eV": 1.614, "work_function_of_slab_underside_eV": 4.549, "vacuum_level_change_on_adding_sheet_eV": 0.149, "rigid_work_of_separation_J_per_m2": 0.273, "spacing_between_outer_planes_A": 3.421}, "cells": [{"contact_thickness": "2 layers", "contact_strains": [0.0107, -0.0184], "area_A2": 174.3, "weight": 1, "values": {"electron_barrier_eV": 0.464, "hole_barrier_eV": 1.614, "work_function_of_slab_underside_eV": 4.549, "vacuum_level_change_on_adding_sheet_eV": 0.149, "rigid_work_of_separation_J_per_m2": 0.273, "spacing_between_outer_planes_A": 3.421}, "largest_force_eV_per_A": 0.015, "structure_from_learned_potential": {"cell_A": [[-6.345, 0.0, 0.0], [0.0, -27.473, 0.0], [0.0, 0.0, 32.312]], "symbols": ["Mo", "S", "S", "Mo", "S", "S", "Mo", "S", "S", "Mo", "S", "S", "Mo", "S", "S", "Mo", "S", "S", "Mo", "S", "S", "Mo", "S", "S", "Mo", "S", "S", "Mo", "S", "S", "Mo", "S", "S", "Mo", "S", "S", "Mo", "S", "S", "Mo", "S", "S", "Mo", "S", "S", "Mo", "S", "S", "Mo", "S", "S", "Mo", "S", "S", "Mo", "S", "S", "Mo", "S", "S", "Te", "Te", "Te", "Te", "Te", "Te", "Te", "Te", "Te", "Te", "Te", "Te", "Te", "Te", "Te", "Te", "W", "W", "W", "W", "W", "W", "W", "W", "W", "W", "W", "W", "W", "W", "W", "W", "Te", "Te", "Te", "Te", "Te", "Te", "Te", "Te", "Te", "Te", "Te", "Te", "Te", "Te", "Te", "Te", "Te", "Te", "Te", "Te", "Te", "Te", "Te", "Te", "Te", "Te", "Te", "Te", "Te", "Te", "Te", "Te", "W", "W", "W", "W", "W", "W", "W", "W", "W", "W", "W", "W", "W", "W", "W", "W", "Te", "Te", "Te", "Te", "Te", "Te", "Te", "Te", "Te", "Te", "Te", "Te", "Te", "Te", "Te", "Te"], "positions_A": [[-11.302, -51.638, 23.742], [-11.3, -49.804, 25.296], [-11.298, -49.806, 22.186], [-8.129, -51.637, 23.74], [-8.127, -49.805, 25.295], [-8.12, -49.805, 22.184], [-9.713, -48.891, 23.738], [-9.714, -47.066, 25.302], [-9.717, -47.057, 22.19], [-11.3, -46.144, 23.751], [-11.298, -44.314, 25.312], [-11.293, -44.308, 22.208], [-6.54, -48.889, 23.739], [-6.543, -47.062, 25.303], [-6.544, -47.047, 22.195], [-8.13, -46.144, 23.749], [-8.129, -44.316, 25.312], [-8.126, -44.312, 22.198], [-9.712, -43.396, 23.755], [-9.716, -41.559, 25.304], [-9.717, -41.571, 22.191], [-11.303, -40.654, 23.744], [-11.303, -38.81, 25.286], [-11.3, -38.834, 22.178], [-6.543, -43.401, 23.758], [-6.546, -41.56, 25.306], [-6.548, -41.578, 22.202], [-8.132, -40.65, 23.741], [-8.131, -38.809, 25.285], [-8.125, -38.824, 22.174], [-9.717, -37.903, 23.722], [-9.719, -36.068, 25.275], [-9.723, -36.069, 22.166], [-11.305, -35.152, 23.72], [-11.303, -33.327, 25.286], [-11.3, -33.307, 22.178], [-6.544, -37.904, 23.724], [-6.547, -36.068, 25.276], [-6.547, -36.07, 22.166], [-8.133, -35.154, 23.719], [-8.132, -33.329, 25.285], [-8.127, -33.314, 22.174], [-9.715, -32.404, 23.735], [-9.717, -30.582, 25.305], [-9.718, -30.565, 22.191], [-11.302, -29.659, 23.755], [-11.3, -27.826, 25.312], [-11.294, -27.828, 22.208], [-6.545, -32.404, 23.737], [-6.547, -30.579, 25.306], [-6.549, -30.56, 22.203], [-8.134, -29.655, 23.752], [-8.13, -27.825, 25.312], [-8.127, -27.824, 22.198], [-9.713, -26.909, 23.752], [-9.716, -25.073, 25.301], [-9.718, -25.079, 22.189], [-6.542, -26.914, 23.754], [-6.544, -25.075, 25.302], [-6.544, -25.091, 22.194], [0.527, -0.004, 18.701], [0.561, -3.449, 18.69], [0.541, -6.879, 18.691], [0.541, -10.302, 18.695], [0.561, -13.731, 18.692], [0.526, -17.178, 18.701], [0.55, -20.614, 18.707], [0.551, -24.04, 18.709], [-2.652, -25.767, 18.115], [-2.652, -1.719, 18.111], [-2.651, -5.162, 18.1], [-2.649, -8.591, 18.097], [-2.652, -12.018, 18.104], [-2.652, -15.461, 18.111], [-2.654, -18.888, 18.115], [-2.656, -22.328, 18.116], [-5.154, -25.762, 16.717], [-5.153, -1.714, 16.711], [-5.15, -5.165, 16.701], [-5.15, -8.593, 16.701], [-5.149, -12.014, 16.703], [-5.154, -15.466, 16.712], [-5.155, -18.892, 16.716], [-5.152, -22.328, 16.717], [-1.076, -0.004, 16.516], [-1.071, -3.441, 16.517], [-1.071, -6.88, 16.507], [-1.07, -10.308, 16.509], [-1.071, -13.742, 16.519], [-1.078, -17.184, 16.516], [-1.074, -20.609, 16.527], [-1.073, -24.05, 16.528], [-3.576, -0.0, 15.131], [-3.573, -3.436, 15.133], [-3.57, -6.877, 15.121], [-3.569, -10.307, 15.121], [-3.573, -13.745, 15.136], [-3.578, -17.182, 15.131], [-3.573, -20.611, 15.141], [-3.572, -24.045, 15.142], [-0.424, -25.759, 14.534], [-0.428, -1.722, 14.53], [-0.428, -5.155, 14.524], [-0.421, -8.594, 14.518], [-0.425, -12.031, 14.525], [-0.431, -15.464, 14.532], [-0.426, -18.901, 14.532], [-0.431, -22.33, 14.541], [-4.388, -25.756, 11.174], [-4.388, -1.717, 11.174], [-4.388, -5.151, 11.174], [-4.388, -8.585, 11.174], [-4.388, -12.019, 11.174], [-4.388, -15.454, 11.174], [-4.388, -18.888, 11.174], [-4.388, -22.322, 11.174], [-1.18, 0.0, 10.572], [-1.18, -3.434, 10.572], [-1.18, -6.868, 10.572], [-1.18, -10.302, 10.572], [-1.18, -13.736, 10.572], [-1.18, -17.17, 10.572], [-1.18, -20.605, 10.572], [-1.18, -24.039, 10.572], [-5.012, 0.0, 9.181], [-5.012, -3.434, 9.181], [-5.012, -6.868, 9.181], [-5.012, -10.302, 9.181], [-5.012, -13.736, 9.181], [-5.012, -17.17, 9.181], [-5.012, -20.605, 9.181], [-5.012, -24.039, 9.181], [-2.758, -25.756, 8.991], [-2.758, -1.717, 8.991], [-2.758, -5.151, 8.991], [-2.758, -8.585, 8.991], [-2.758, -12.019, 8.991], [-2.758, -15.454, 8.991], [-2.758, -18.888, 8.991], [-2.758, -22.322, 8.991], [-0.245, -25.756, 7.596], [-0.245, -1.717, 7.596], [-0.245, -5.151, 7.596], [-0.245, -8.585, 7.596], [-0.245, -12.019, 7.596], [-0.245, -15.454, 7.596], [-0.245, -18.888, 7.596], [-0.245, -22.322, 7.596], [-3.376, 0.0, 7.0], [-3.376, -3.434, 7.0], [-3.376, -6.868, 7.0], [-3.376, -10.302, 7.0], [-3.376, -13.736, 7.0], [-3.376, -17.17, 7.0], [-3.376, -20.605, 7.0], [-3.376, -24.039, 7.0]]}, "structure_after_dft": {"cell_A": [[-6.345, 0.0, 0.0], [0.0, -27.473, 0.0], [0.0, 0.0, 32.312]], "symbols": ["Mo", "S", "S", "Mo", "S", "S", "Mo", "S", "S", "Mo", "S", "S", "Mo", "S", "S", "Mo", "S", "S", "Mo", "S", "S", "Mo", "S", "S", "Mo", "S", "S", "Mo", "S", "S", "Mo", "S", "S", "Mo", "S", "S", "Mo", "S", "S", "Mo", "S", "S", "Mo", "S", "S", "Mo", "S", "S", "Mo", "S", "S", "Mo", "S", "S", "Mo", "S", "S", "Mo", "S", "S", "Te", "Te", "Te", "Te", "Te", "Te", "Te", "Te", "Te", "Te", "Te", "Te", "Te", "Te", "Te", "Te", "W", "W", "W", "W", "W", "W", "W", "W", "W", "W", "W", "W", "W", "W", "W", "W", "Te", "Te", "Te", "Te", "Te", "Te", "Te", "Te", "Te", "Te", "Te", "Te", "Te", "Te", "Te", "Te", "Te", "Te", "Te", "Te", "Te", "Te", "Te", "Te", "Te", "Te", "Te", "Te", "Te", "Te", "Te", "Te", "W", "W", "W", "W", "W", "W", "W", "W", "W", "W", "W", "W", "W", "W", "W", "W", "Te", "Te", "Te", "Te", "Te", "Te", "Te", "Te", "Te", "Te", "Te", "Te", "Te", "Te", "Te", "Te"], "positions_A": [[-11.306, -51.636, 23.593], [-11.305, -49.803, 25.143], [-11.303, -49.804, 22.028], [-8.135, -51.635, 23.592], [-8.131, -49.804, 25.144], [-8.13, -49.803, 22.027], [-9.717, -48.889, 23.589], [-9.72, -47.07, 25.162], [-9.721, -47.049, 22.045], [-11.303, -46.14, 23.615], [-11.301, -44.316, 25.184], [-11.295, -44.299, 22.076], [-6.546, -48.886, 23.589], [-6.548, -47.066, 25.162], [-6.551, -47.036, 22.058], [-8.138, -46.139, 23.614], [-8.134, -44.317, 25.184], [-8.135, -44.303, 22.064], [-9.715, -43.39, 23.63], [-9.72, -41.554, 25.18], [-9.721, -41.567, 22.058], [-11.305, -40.65, 23.619], [-11.304, -38.805, 25.154], [-11.302, -38.832, 22.042], [-6.547, -43.4, 23.633], [-6.55, -41.558, 25.181], [-6.554, -41.577, 22.086], [-8.137, -40.645, 23.618], [-8.132, -38.802, 25.155], [-8.131, -38.825, 22.038], [-9.718, -37.898, 23.591], [-9.721, -36.067, 25.144], [-9.723, -36.068, 22.029], [-11.306, -35.15, 23.59], [-11.304, -33.33, 25.16], [-11.3, -33.303, 22.048], [-6.546, -37.901, 23.592], [-6.548, -36.067, 25.143], [-6.549, -36.068, 22.035], [-8.136, -35.152, 23.589], [-8.132, -33.332, 25.16], [-8.132, -33.309, 22.043], [-9.716, -32.403, 23.612], [-9.72, -30.582, 25.184], [-9.72, -30.567, 22.062], [-11.303, -29.659, 23.633], [-11.301, -27.82, 25.18], [-11.296, -27.836, 22.072], [-6.548, -32.405, 23.614], [-6.55, -30.579, 25.185], [-6.554, -30.559, 22.09], [-8.14, -29.654, 23.632], [-8.134, -27.818, 25.18], [-8.134, -27.832, 22.061], [-9.716, -26.906, 23.617], [-9.72, -25.065, 25.156], [-9.722, -25.086, 22.038], [-6.546, -26.916, 23.619], [-6.548, -25.07, 25.156], [-6.55, -25.101, 22.052], [0.223, 0.007, 18.635], [0.252, -3.442, 18.624], [0.234, -6.866, 18.633], [0.233, -10.298, 18.633], [0.253, -13.722, 18.623], [0.222, -17.169, 18.636], [0.245, -20.615, 18.633], [0.245, -24.025, 18.634], [-2.996, -25.755, 18.046], [-2.995, -1.712, 18.046], [-2.999, -5.152, 18.045], [-2.996, -8.582, 18.038], [-2.999, -12.012, 18.042], [-2.996, -15.452, 18.048], [-2.995, -18.882, 18.046], [-3.002, -22.319, 18.045], [-5.484, -25.748, 16.656], [-5.483, -1.712, 16.654], [-5.48, -5.156, 16.644], [-5.485, -8.581, 16.651], [-5.481, -12.008, 16.643], [-5.482, -15.453, 16.653], [-5.484, -18.886, 16.658], [-5.48, -22.322, 16.643], [-1.402, 0.005, 16.465], [-1.401, -3.435, 16.469], [-1.402, -6.866, 16.464], [-1.402, -10.297, 16.463], [-1.401, -13.732, 16.468], [-1.402, -17.167, 16.466], [-1.401, -20.605, 16.47], [-1.402, -24.035, 16.47], [-3.888, 0.005, 15.095], [-3.885, -3.43, 15.093], [-3.884, -6.868, 15.087], [-3.885, -10.295, 15.086], [-3.885, -13.735, 15.092], [-3.888, -17.169, 15.094], [-3.884, -20.599, 15.093], [-3.883, -24.038, 15.09], [-0.778, -25.751, 14.48], [-0.781, -1.715, 14.482], [-0.784, -5.148, 14.476], [-0.778, -8.582, 14.476], [-0.785, -12.017, 14.476], [-0.78, -15.45, 14.48], [-0.778, -18.887, 14.483], [-0.787, -22.319, 14.478], [-4.388, -25.756, 11.398], [-4.388, -1.717, 11.398], [-4.388, -5.151, 11.398], [-4.388, -8.585, 11.398], [-4.388, -12.019, 11.398], [-4.388, -15.454, 11.398], [-4.388, -18.888, 11.398], [-4.388, -22.322, 11.398], [-1.18, 0.0, 10.778], [-1.18, -3.434, 10.778], [-1.18, -6.868, 10.778], [-1.18, -10.302, 10.778], [-1.18, -13.736, 10.778], [-1.18, -17.17, 10.778], [-1.18, -20.605, 10.778], [-1.18, -24.039, 10.778], [-5.012, 0.0, 9.411], [-5.012, -3.434, 9.411], [-5.012, -6.868, 9.411], [-5.012, -10.302, 9.411], [-5.012, -13.736, 9.411], [-5.012, -17.17, 9.411], [-5.012, -20.605, 9.411], [-5.012, -24.039, 9.411], [-2.758, -25.756, 9.215], [-2.758, -1.717, 9.215], [-2.758, -5.151, 9.215], [-2.758, -8.585, 9.215], [-2.758, -12.019, 9.215], [-2.758, -15.454, 9.215], [-2.758, -18.888, 9.215], [-2.758, -22.322, 9.215], [-0.245, -25.756, 7.838], [-0.245, -1.717, 7.838], [-0.245, -5.151, 7.838], [-0.245, -8.585, 7.838], [-0.245, -12.019, 7.838], [-0.245, -15.454, 7.838], [-0.245, -18.888, 7.838], [-0.245, -22.322, 7.838], [-3.376, 0.0, 7.233], [-3.376, -3.434, 7.233], [-3.376, -6.868, 7.233], [-3.376, -10.302, 7.233], [-3.376, -13.736, 7.233], [-3.376, -17.17, 7.233], [-3.376, -20.605, 7.233], [-3.376, -24.039, 7.233]]}}], "run_times": ["starting structure from the learned potential PET-MAD (156 atoms): 56 s on 16 vCPUs (AMD EPYC).", "r²SCAN+rVV10 relaxation in our DFT code (156 atoms): 4,313 s on 60 vCPUs (AMD EPYC).", "r²SCAN+rVV10 single point in our DFT code (156 atoms): 214 s on 60 vCPUs (AMD EPYC).", "r²SCAN+rVV10 single points on the whole and its two parts in our DFT code (156 atoms): 706 s on 60 vCPUs (AMD EPYC)."]}